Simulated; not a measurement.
{"formula": "Ti4InSiN2", "space_group": "P-6m2", "property": "electric field gradients and quadrupole couplings", "method": {"name": "r²SCAN", "program": "dft", "known_error": "In our tests on 74 crystals, 83 quadrupole couplings of various elements lay typically 10% from the measured ones, and within 25% four times in five, though small ones can be far off."}, "notes": ["The gradients are for atoms at rest. Vzz is the tensor's principal value of largest size. A coupling is the size of eQVzz/h, for the isotope's tabulated quadrupole moment Q (Stone, IAEA, INDC(NDS)-0833, 2021). A site's number counts its element's sites in the structure's order.", "Spin–orbit coupling is left out, which can move the gradients at and beside In. In our tests it moved some heavy elements' by next to nothing, and Bi's in Bi₂Se₃ by over half."], "caution": "Some of these results are doubtful; see the notes after them.", "structure": {"cell": {"a": 3.036, "c": 13.333}, "sites": [["Ti", "2g", 0, 0, 0.3511], ["Ti", "2h", "1/3", "2/3", 0.1801], ["In", "1a", 0, 0, 0], ["Si", "1d", "1/3", "2/3", 0.5], ["N", "2i", "2/3", "1/3", 0.2629]], "relaxed_in": "r²SCAN", "starting_structure": "a calculated one from the Open Quantum Materials Database"}, "values": {"sites": {"Ti1": {"Vzz_1e21_V_per_m2": 0.24, "asymmetry": 0.0, "isotope": "49Ti", "quadrupole_coupling_size_MHz": 1.46, "highest_NQR_line_MHz": 0.313}, "Ti2": {"Vzz_1e21_V_per_m2": 2.0, "asymmetry": 0.0, "isotope": "49Ti", "quadrupole_coupling_size_MHz": 11.9, "highest_NQR_line_MHz": 2.56}, "In": {"Vzz_1e21_V_per_m2": -21.3, "asymmetry": 0.0, "Vzz_axis": "along c", "isotope": "115In", "quadrupole_coupling_size_MHz": 397, "highest_NQR_line_MHz": 66.2}, "Si": {"Vzz_1e21_V_per_m2": -7.68, "asymmetry": 0.0}, "N": {"Vzz_1e21_V_per_m2": 0.04}}}, "ground_state": {"method": "r²SCAN", "program": "dft", "energy_above_hull_meV_per_atom": 57, "magnetic_order": "none"}, "notes_on_the_results": {"notes": ["By Löwdin's projections, In's p orbital along the axis of Vzz holds 1.09 electrons, and the two across it 0.68 each on average. These counts move charge from anions to cations, so they compare only between sites with like neighbours, and to about 0.03 electron. In our tests such counts followed large changes of a gradient, but not always those of about 10%.", "At Ti1, Ti2, Si and N, a coarser mesh of k-points may change the gradient by up to a quarter, or by 0.04 × 10²¹ V/m² where it is small.", "At N the asymmetry comes out as 0.00, and 14N's coupling and highest NQR line as 0.019 and 0.014 MHz. Only Vzz is given as a value, and it shows only that the gradient is near zero, since in a metal so small a one may be mostly the k-mesh's noise."]}, "run_times": {"this_property": ["r²SCAN single point with electric field gradients (8 atoms, 5,103 k-points): 15 s on 16 vCPUs (AMD EPYC).", "r²SCAN single point with electric field gradients (8 atoms, 2,205 k-points): 14 s on 4 vCPUs (AMD EPYC).", "r²SCAN single point (8 atoms, 1,024 k-points): 22 s on 4 vCPUs (AMD EPYC).", "Together these used 6.4 vCPU-minutes."]}}